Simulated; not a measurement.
{"material": "amorphous SiO₂/largely crystalline HfO₂ with an oxide layer of 50% La and 50% Sm", "family": "dipole layers between amorphous silica and largely crystalline hafnia", "design": {"dopant": "La", "codopant": "Sm", "share": 50}, "added_cations_1e14_per_cm2": {"La": 3.63, "Sm": 3.63}, "method": "Learned potentials made this structure. NEP89 quenched the two films, and PET-MAD relaxed them, and then, with every mass set to 25 u, melted the middle of the stack at 5000 K, held it at 3200 K for 4.5 ps, cooled it to 1400 K in 9 ps and then to 100 K, and relaxed it. r²SCAN in our DFT code at 500 eV (PAW, Γ point, dipole correction) then relaxed it for up to 12 steps, towards 0.12 eV/Å. Atoms tagged 0 stayed where the potentials put them, and those tagged 2 moved as one body. The undoped stacks' and crystalline oxides' values were calculated beforehand in our DFT code, with the same PAW files. A threshold shift is the vacuum step of a blank, which is the same stack with a layer of HfO₂, less this stack's. The learned potential is poor for open 4f shells, so it melted Y in place of Sm, and only the DFT relaxation tells the two apart. There Sm is trivalent, with its 4f electrons held in the core, so their levels are left out of the gap.", "check_against_measurements": "This method missed its check: for six elements, differences between mean shifts were 0.32 V off, where 0.25 was allowed and predicting no change gives 0.44. That supports a large change's direction, and not its size. The other quantities are unchecked. No measured shift was compared for Sm.", "limits": "There is no silicon channel, gate metal or fixed charge, and the layer was put at the interface by hand. The potentials have no explicit long-range electrostatics. PET-MAD's energies favour large dipoles more than r²SCAN's do, so it probably exaggerates differences between layers. The slab's free faces can set its gap. The melt's height is fixed by an assumed volume for each oxide, which the added thickness mostly repeats.", "note": "This is one small glass. Its step scatters from glass to glass by 0.6 to 1.2 V, depending on the layer, so only the mean of many is a prediction. A state's shares are as our DFT code divides it among the atoms, and another division would give other shares.", "caution": "Some of these results are doubtful; see the notes after them.", "zero_of_the_shifts": "The blank only adds HfO₂ to HfO₂, which should shift nothing, yet its vacuum step lies 0.26 ± 0.05 V from that of the stack with no layer, for an unknown cause. So the zero of these shifts is unsure by about that much, and those from the blank were mostly more negative than the measured ones.", "threshold_shift_of_all_cells_V": {"mean": -0.546, "standard_error": 0.072, "cells": 128, "mean_from_the_stack_with_no_layer": -0.282}, "r2SCAN": {"vacuum_step_hafnia_less_silica_eV": -1.859, "slab_gap_eV": 3.987, "highest_filled_state_shares": {"O": 0.94, "Si": 0.05, "Hf": 0.0, "La": 0.01, "Sm": 0.0}, "lowest_empty_state_shares": {"O": 0.51, "Si": 0.0, "Hf": 0.33, "La": 0.02, "Sm": 0.14}, "threshold_shift_V": 0.169, "largest_force_left_eV_per_angstrom": 0.096, "dopants": {"La": {"effective_coordination_number": 5.32, "oxygen_bond_angstrom": 2.44, "share_of_its_oxygens_on_Si": 0.48, "share_of_its_oxygens_on_Hf": 0.48}, "Sm": {"effective_coordination_number": 6.13, "oxygen_bond_angstrom": 2.367, "share_of_its_oxygens_on_Si": 0.35, "share_of_its_oxygens_on_Hf": 0.6}}, "Si_O_Si_bridges": 43, "oxygens_on_one_Si": 10, "O_O_bonds": 0}, "structure_from_the_learned_potentials": {"cell_angstrom": [10.5, 10.5, 29.0], "elements": "O O O O O O O O O Si O O Si Si O Si Si Si O O O O O O O Si O O O O O Si O O O O O O O O O O Si Si Si O Si O O O Si O O O Si Si O O Si Si Si O Si O Si Si O O Si O Si Si O Hf O O O O O O O Hf Hf O O O Hf Hf O Hf O O O Hf Hf O Hf O O O Hf O O O O O O Hf O O O O Hf O O Hf O Hf Hf O O O O Hf O Hf O O O O O Hf O Hf Hf O Hf Hf O Hf O Hf O O O La Sm O La Sm Sm O O O O La O La O O O Sm O O", "tags": "10010001001010111010110111011000110111100011001000000010111011111011000022212112122111212112221111111212121121222111112212211211122222122122212211111111111111111111", "positions_angstrom": [[2.361, 2.65, 9.995], [7.977, 2.748, 6.683], [0.426, 9.484, 7.265], [2.368, 0.199, 13.092], [2.584, 2.646, 5.555], [4.185, 0.449, 6.016], [9.515, 9.741, 5.078], [1.393, 5.83, 9.519], [2.039, 4.202, 7.582], [7.746, 1.691, 7.878], [0.314, 9.679, 11.975], [6.371, 1.012, 7.421], [2.716, 1.204, 9.291], [0.568, 9.525, 5.639], [4.531, 8.142, 12.91], [5.269, 5.065, 9.581], [0.003, 5.647, 10.393], [9.56, 9.828, 8.053], [6.787, 10.468, 9.815], [1.297, 8.131, 5.141], [8.943, 6.002, 9.859], [4.274, 0.708, 9.48], [8.597, 4.931, 5.441], [8.568, 8.694, 12.145], [7.645, 2.32, 9.366], [1.341, 3.165, 11.204], [0.085, 3.268, 6.053], [6.46, 4.346, 12.762], [5.264, 6.322, 10.602], [8.351, 9.051, 7.297], [9.152, 0.88, 7.883], [5.559, 10.349, 6.674], [2.124, 3.987, 12.366], [0.248, 6.572, 11.658], [2.138, 6.81, 7.317], [1.977, 0.123, 10.269], [9.634, 9.327, 9.591], [1.09, 5.501, 14.469], [0.073, 4.03, 10.704], [9.245, 4.48, 8.025], [2.243, 1.184, 7.708], [7.773, 6.522, 7.392], [7.13, 5.75, 13.325], [5.38, 7.564, 11.659], [9.147, 3.828, 6.517], [1.614, 5.299, 5.258], [1.967, 4.186, 13.987], [8.038, 7.598, 5.056], [1.598, 0.23, 5.306], [6.657, 4.666, 8.652], [1.607, 3.85, 6.063], [4.051, 5.562, 8.575], [10.165, 6.702, 6.421], [6.602, 9.758, 5.535], [7.476, 1.24, 10.549], [1.216, 6.734, 5.982], [5.51, 1.965, 16.502], [4.451, 8.109, 16.552], [5.308, 9.922, 9.427], [2.69, 1.112, 6.138], [5.606, 3.154, 12.012], [6.738, 7.012, 12.409], [9.354, 9.647, 11.175], [5.131, 8.841, 10.613], [1.424, 0.333, 11.789], [8.066, 5.465, 8.573], [5.056, 3.765, 10.588], [8.829, 0.698, 11.193], [8.619, 6.443, 6.02], [5.19, 9.317, 7.906], [2.451, 5.576, 8.33], [8.099, 9.102, 5.686], [5.504, 3.955, 22.127], [4.034, 7.455, 23.514], [2.738, 2.208, 23.889], [1.456, 5.784, 20.269], [5.18, 9.205, 23.94], [6.771, 5.612, 20.338], [1.839, 4.618, 17.942], [8.033, 3.956, 21.937], [7.678, 2.866, 15.125], [6.62, 5.705, 22.418], [1.37, 2.208, 22.414], [1.745, 2.306, 20.037], [6.864, 2.133, 20.271], [7.018, 3.917, 18.266], [1.371, 9.207, 22.412], [0.127, 5.798, 18.466], [10.432, 2.205, 23.941], [2.606, 0.366, 19.631], [7.182, 9.15, 20.272], [2.739, 9.21, 23.887], [2.737, 5.711, 23.888], [4.034, 0.455, 23.517], [8.334, 3.818, 19.804], [4.89, 5.17, 16.799], [2.678, 4.189, 19.7], [4.529, 3.672, 19.257], [9.917, 1.599, 16.357], [3.894, 6.132, 19.426], [4.514, 10.071, 17.016], [2.784, 7.457, 21.93], [1.508, 9.288, 20.334], [5.179, 5.704, 23.94], [1.537, 7.363, 18.0], [7.988, 5.708, 23.894], [4.298, 0.941, 18.753], [5.742, 2.258, 18.461], [0.254, 3.957, 22.128], [7.007, 0.615, 18.136], [0.255, 7.457, 22.127], [10.432, 9.207, 23.94], [9.285, 7.456, 23.52], [6.822, 7.054, 18.141], [9.386, 2.065, 19.933], [5.589, 5.461, 18.605], [9.659, 7.77, 18.964], [10.059, 8.57, 17.091], [4.033, 3.954, 23.518], [8.034, 0.456, 21.935], [9.635, 10.442, 18.5], [7.99, 2.208, 23.895], [8.035, 7.455, 21.936], [0.042, 1.803, 18.249], [9.255, 5.569, 19.968], [6.621, 2.207, 22.42], [0.657, 9.136, 15.525], [3.398, 4.454, 14.7], [5.992, 9.939, 15.52], [2.784, 0.457, 21.931], [5.506, 0.457, 22.128], [9.286, 0.455, 23.518], [0.255, 0.456, 22.124], [1.369, 5.708, 22.414], [2.582, 7.652, 19.679], [5.18, 2.206, 23.944], [6.622, 9.206, 22.417], [8.12, 0.39, 19.792], [5.508, 7.456, 22.127], [9.284, 3.956, 23.521], [7.989, 9.209, 23.893], [7.974, 7.294, 19.828], [2.781, 3.957, 21.933], [10.431, 5.707, 23.942], [6.55, 1.846, 11.707], [10.165, 7.532, 13.469], [6.542, 7.714, 16.027], [3.398, 0.188, 15.588], [4.609, 10.402, 13.514], [5.505, 3.737, 15.092], [7.662, 0.869, 16.053], [0.756, 1.805, 11.864], [1.691, 0.735, 17.849], [3.598, 9.154, 18.835], [9.906, 6.483, 16.673], [2.911, 6.25, 16.215], [6.403, 5.905, 14.78], [9.578, 4.076, 15.439], [4.723, 2.5, 13.196], [8.39, 8.986, 16.178], [8.699, 5.632, 13.662], [1.357, 0.716, 15.268], [1.158, 2.913, 14.649], [9.802, 3.838, 18.111]]}, "structure_after_r2SCAN": {"cell_angstrom": [10.5, 10.5, 29.0], "elements": "O O O O O O O O O Si O O Si Si O Si Si Si O O O O O O O Si O O O O O Si O O O O O O O O O O Si Si Si O Si O O O Si O O O Si Si O O Si Si Si O Si O Si Si O O Si O Si Si O Hf O O O O O O O Hf Hf O O O Hf Hf O Hf O O O Hf Hf O Hf O O O Hf O O O O O O Hf O O O O Hf O O Hf O Hf Hf O O O O Hf O Hf O O O O O Hf O Hf Hf O Hf Hf O Hf O Hf O O O La Sm O La Sm Sm O O O O La O La O O O Sm O O", "tags": "10010001001010111010110111011000110111100011001000000010111011111011000022212112122111212112221111111212121121222111112212211211122222122122212211111111111111111111", "positions_angstrom": [[2.329, 2.573, 9.952], [7.977, 2.748, 6.683], [0.426, 9.484, 7.265], [2.354, 0.062, 12.854], [2.584, 2.646, 5.555], [4.185, 0.449, 6.016], [9.515, 9.741, 5.078], [1.397, 5.811, 9.512], [2.039, 4.202, 7.582], [7.746, 1.691, 7.878], [0.158, 9.696, 11.97], [6.371, 1.012, 7.421], [2.672, 1.127, 9.274], [0.568, 9.525, 5.639], [4.944, 7.947, 13.06], [5.249, 5.023, 9.539], [-0.007, 5.66, 10.37], [9.56, 9.828, 8.053], [6.78, 10.39, 9.762], [1.297, 8.131, 5.141], [8.931, 6.019, 9.842], [4.204, 0.574, 9.57], [8.597, 4.931, 5.441], [8.326, 8.849, 12.102], [7.573, 2.314, 9.36], [1.277, 3.132, 11.098], [0.085, 3.268, 6.053], [6.345, 4.192, 12.47], [5.205, 6.205, 10.652], [8.351, 9.051, 7.297], [9.152, 0.88, 7.883], [5.559, 10.349, 6.674], [2.08, 4.03, 12.176], [0.246, 6.694, 11.55], [2.138, 6.81, 7.317], [1.802, 0.04, 10.12], [9.575, 9.348, 9.594], [0.959, 5.576, 14.212], [0.018, 4.026, 10.624], [9.245, 4.48, 8.025], [2.243, 1.184, 7.708], [7.773, 6.522, 7.392], [7.31, 5.424, 12.959], [5.574, 7.444, 11.652], [9.147, 3.828, 6.517], [1.614, 5.299, 5.258], [1.828, 4.242, 13.776], [8.038, 7.598, 5.056], [1.598, 0.23, 5.306], [6.657, 4.666, 8.652], [1.607, 3.85, 6.063], [4.051, 5.562, 8.575], [10.165, 6.702, 6.421], [6.602, 9.758, 5.535], [7.383, 1.199, 10.499], [1.216, 6.734, 5.982], [5.325, 2.001, 16.17], [4.07, 8.193, 16.25], [5.288, 9.833, 9.452], [2.69, 1.112, 6.138], [5.416, 3.032, 11.794], [7.011, 6.777, 12.135], [9.225, 9.708, 11.148], [5.166, 8.742, 10.659], [1.319, 0.266, 11.649], [8.066, 5.465, 8.573], [4.935, 3.636, 10.366], [8.762, 0.78, 11.168], [8.619, 6.443, 6.02], [5.19, 9.317, 7.906], [2.451, 5.576, 8.33], [8.099, 9.102, 5.686], [5.075, 3.956, 21.736], [3.605, 7.457, 23.124], [2.31, 2.21, 23.499], [1.082, 5.787, 19.896], [4.752, 9.206, 23.549], [6.374, 5.634, 19.945], [1.447, 4.626, 17.563], [7.605, 3.958, 21.546], [7.536, 2.713, 14.768], [6.192, 5.706, 22.027], [0.941, 2.209, 22.024], [1.306, 2.321, 19.626], [6.411, 2.136, 19.87], [6.635, 3.938, 17.871], [0.942, 9.208, 22.022], [-0.235, 5.824, 18.124], [10.003, 2.206, 23.55], [2.221, 0.349, 19.288], [6.76, 9.14, 19.929], [2.31, 9.211, 23.496], [2.309, 5.712, 23.498], [3.605, 0.456, 23.126], [7.944, 3.846, 19.41], [4.804, 5.562, 16.276], [2.292, 4.207, 19.285], [4.122, 3.769, 18.721], [9.773, 1.691, 16.026], [3.513, 6.156, 18.95], [4.358, 10.078, 16.801], [2.355, 7.458, 21.539], [1.094, 9.267, 19.958], [4.75, 5.706, 23.549], [1.186, 7.416, 17.694], [7.56, 5.709, 23.503], [3.733, 1.114, 18.269], [5.306, 2.286, 18.092], [-0.175, 3.959, 21.737], [6.288, 0.39, 17.849], [-0.174, 7.459, 21.736], [10.004, 9.208, 23.549], [8.856, 7.458, 23.129], [6.499, 7.136, 17.77], [8.909, 2.029, 19.569], [5.262, 5.543, 18.176], [9.292, 7.829, 18.595], [9.759, 8.556, 16.724], [3.604, 3.956, 23.127], [7.605, 0.458, 21.545], [8.959, 10.553, 17.912], [7.561, 2.21, 23.504], [7.607, 7.457, 21.545], [-0.332, 1.801, 17.965], [8.856, 5.604, 19.592], [6.192, 2.208, 22.029], [0.472, 9.001, 15.206], [3.227, 4.52, 14.518], [5.759, 9.927, 15.231], [2.355, 0.458, 21.54], [5.077, 0.458, 21.737], [8.858, 0.456, 23.128], [-0.174, 0.458, 21.733], [0.94, 5.71, 22.023], [2.26, 7.681, 19.343], [4.752, 2.207, 23.554], [6.193, 9.208, 22.026], [7.58, 0.393, 19.395], [5.079, 7.457, 21.736], [8.855, 3.957, 23.131], [7.561, 9.21, 23.502], [7.601, 7.321, 19.438], [2.352, 3.958, 21.542], [10.002, 5.708, 23.552], [6.315, 1.672, 11.597], [9.86, 7.461, 13.355], [6.152, 7.594, 15.449], [3.261, 0.306, 15.39], [4.573, 10.465, 13.32], [5.39, 3.78, 14.808], [7.522, 0.76, 15.832], [0.72, 1.767, 11.788], [1.163, 0.502, 17.597], [3.381, 9.206, 18.692], [9.639, 6.484, 16.308], [2.561, 6.39, 15.899], [6.838, 5.636, 14.504], [9.372, 3.984, 15.102], [4.472, 2.484, 12.966], [8.179, 8.846, 15.63], [8.87, 5.135, 13.042], [1.18, 0.689, 14.958], [1.006, 2.972, 14.383], [9.452, 3.84, 17.839]]}, "notes_on_the_results": {"known_limit": "Where our DFT code holds a lanthanide's 4f shell in the core, it uses pslibrary's PAW files with an added f projector. That projector was set by agreement with VASP, so a repeat in VASP isn't wholly independent. "}, "run_times": ["melt and quench of 2 cells with the learned potential PET-MAD, 64 runs (164 atoms): 2,513 to 6,662 s each on 4 vCPUs (AMD EPYC, Intel Xeon).", "r²SCAN relaxation in our DFT code, 128 runs (164 atoms): 166 to 1,082 s each on 16 vCPUs (AMD EPYC, Intel Xeon).", "HSE06 single point in our DFT code, 4 runs (164 atoms): 564 to 1,004 s each on 16 vCPUs (AMD EPYC, Intel Xeon)."]}